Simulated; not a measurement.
{"formula": "BaLaCuS3", "space_group": "Pnma", "property": "Seebeck coefficient against doping and temperature", "of": {"carriers": "electrons"}, "method": {"name": "Boltzmann equation at a constant relaxation time, on r²SCAN's bands with spin–orbit coupling", "program": "The DFT code and BoltzTraP2 26.3.1", "known_error": "In our only tests with gaps over 1 eV in r²SCAN, on three oxides and TiCoSb, whose gaps reach 2.2 eV, it fell short of all 14 measured coefficients, typically by a third. Our checks add no k-points between the lines that a note describes, so a value can occasionally be off by several times what they show, above all where many bands cross near an edge, as in a supercell."}, "notes": ["Each mass is that of one parabolic band with as many electrons and the same conductivity or Seebeck coefficient.", "The values without an axis are for grains of all orientations side by side.", "While one sign of carrier conducts, the coefficient depends on how the relaxation time changes with energy, and not on its length. The second set of values has scattering in proportion to the density of states, which in doped crystals missed measurements by more, nearly always falling short, and sometimes had the wrong sign.", "The highest power factor is sought among the dopings of 10¹⁷ to 10²¹ per cm³ that give the coefficient the carriers' own sign, and leave the Fermi level within 0.5 eV of the gap.", "Doping only moves the Fermi level in the static crystal's bands, which is crude at 10²¹ per cm³. Phonon drag and polarons are left out, and whether the crystal can be so doped or so heated isn't calculated.", "The remaining notes are on the crystal's structure and ground state.", "r²SCAN puts Cu's and Ag's filled d levels too high, so such a compound's gap is typically 0.6 to 1.1 eV too narrow, and can close."], "values": {"net_doping_per_cm3": [1e+18, 1e+19, 1e+20, 1e+21], "seebeck_coefficient_microvolt_per_K": {"300 K": [-496, -299, -120, -23], "600 K": [-578, -380, -189, -42], "900 K": [-620, -425, -230, -62]}, "seebeck_coefficient_with_scattering_by_density_of_states_microvolt_per_K": {"300 K": [-462, -266, -94, -7], "600 K": [-541, -344, -155, -11], "900 K": [-582, -385, -191, -21]}, "seebeck_coefficient_by_axis_microvolt_per_K": {"a": {"300 K": [-495, -299, -120, -18], "600 K": [-579, -382, -192, -36], "900 K": [-622, -426, -231, -55]}, "b": {"300 K": [-490, -294, -115, -24], "600 K": [-571, -373, -182, -44], "900 K": [-613, -419, -225, -63]}, "c": {"300 K": [-516, -319, -136, -25], "600 K": [-596, -398, -203, -47], "900 K": [-634, -439, -242, -69]}}, "conductivity_over_relaxation_time_1e18_per_ohm_m_s": {"300 K": [0.033, 0.33, 3.3, 28], "600 K": [0.033, 0.33, 3.3, 27], "900 K": [0.032, 0.32, 3.1, 25]}, "conductivity_over_relaxation_time_by_axis_1e18_per_ohm_m_s": {"a": {"300 K": [0.027, 0.27, 2.7, 25], "600 K": [0.027, 0.27, 2.7, 23], "900 K": [0.027, 0.27, 2.6, 21]}, "b": {"300 K": [0.055, 0.55, 5.4, 40], "600 K": [0.053, 0.53, 5.1, 39], "900 K": [0.05, 0.49, 4.8, 37]}, "c": {"300 K": [0.016, 0.16, 1.8, 20], "600 K": [0.018, 0.18, 1.9, 19], "900 K": [0.019, 0.19, 2.0, 17]}}, "undoped_seebeck_coefficient_microvolt_per_K": {"600 K": -737, "900 K": -538}, "undoped_seebeck_coefficient_with_scattering_by_density_of_states_microvolt_per_K": {"600 K": -1016, "900 K": -728}, "undoped_seebeck_coefficient_by_axis_microvolt_per_K": {"a": {"600 K": -865, "900 K": -643}, "b": {"600 K": -721, "900 K": -472}, "c": {"600 K": -614, "900 K": -580}}, "undoped_conductivity_over_relaxation_time_1e18_per_ohm_m_s": {"600 K": 2.8e-05, "900 K": 0.0034}, "undoped_conductivity_over_relaxation_time_by_axis_1e18_per_ohm_m_s": {"a": {"600 K": 2.2e-05, "900 K": 0.0026}, "b": {"600 K": 4.6e-05, "900 K": 0.0055}, "c": {"600 K": 1.7e-05, "900 K": 0.002}}, "undoped_carriers_of_each_sign_per_cm3": {"600 K": 710000000000000.0, "900 K": 8.9e+16}, "fermi_level_above_the_conduction_band_bottom_eV": {"300 K": [-0.09, -0.02, 0.07, 0.36], "600 K": [-0.22, -0.1, 0.04, 0.36], "900 K": [-0.38, -0.2, 0.0, 0.34]}, "conductivity_mass_in_electron_masses": {"300 K": [0.86, 0.86, 0.86, 1.0], "600 K": [0.86, 0.86, 0.86, 1.0], "900 K": [0.89, 0.89, 0.9, 1.1]}, "seebeck_mass_in_electron_masses": {"300 K": [1.0, 1.0, 0.97, 0.75], "600 K": [0.96, 0.96, 0.94, 0.71], "900 K": [0.91, 0.91, 0.89, 0.71]}, "highest_power_factor_over_relaxation_time_1e10_W_per_m_K2_s": {"300 K": 4.8, "600 K": 12, "900 K": 19}, "doping_at_that_power_factor_per_cm3": {"300 K": 8e+19, "600 K": 2e+20, "900 K": 2e+20}, "seebeck_coefficient_at_that_power_factor_microvolt_per_K": {"300 K": -138, "600 K": -148, "900 K": -163}, "gap_of_these_bands_eV": 1.27}, "structure": {"cell": {"a": 11.365, "b": 4.244, "c": 11.833}, "sites": [["Ba", "4c", 0.183, 0.25, 0.0086], ["La", "4c", 0.011, 0.25, 0.6814], ["Cu", "4c", 0.2533, 0.25, 0.2918], ["S", "4c", 0.1124, 0.25, 0.4402], ["S", "4c", 0.2747, 0.25, 0.7055], ["S", "4c", 0.4483, 0.25, 0.3497]], "relaxed_in": "r²SCAN", "starting_structure": "a calculated one from the Materials Project"}, "ground_state": {"method": "r²SCAN", "program": "dft", "energy_above_hull_meV_per_atom": 0, "magnetic_order": "none"}, "notes_on_the_results": {"notes": ["The bands have a gap of 1.27 eV, against a gap of 1.28 eV without spin–orbit coupling. r²SCAN puts empty f bands too low and filled ones too high, so these results would be unreliable if the narrow f bands of La lay near a band edge, which this calculation doesn't tell.", "Within 0.3 eV of their bottom, the conduction bands have minima at Γ (one valley).", "The sums count the calculated bands' states within 1.2 eV of the band edges, with BoltzTraP2's limit on the Fermi function's argument (fd._FD_XMAX) set to 60. For the second set, our script finds the mean squared velocity at each energy in bins of 0.005 meV, on up to eight randomly shifted k-meshes.", "BoltzTraP2 interpolated the bands from 369 k-points that symmetry leaves distinct, and misses further points near the edges by about 2 meV. The crystal's lattice planes lie up to 11.8 Å apart, so each k-point near a band edge was put on a line of 16 across the zone, at right angles to those planes. As a check, the sums were repeated with lines of half as many, and with a Fourier series that is smoother from one line to the next, each time with other random shifts. That changes the given tables of Seebeck coefficients and conductivities by 4% or less, with a coefficient's size taken as at least 86 μV/K and at most 500.", "The undoped values hang on the gap, and the coefficient above all on the assumption that electrons and holes have the same relaxation time. At 600 and 900 K they hold only for a perfect crystal, since a real one's defects can outnumber so few carriers. At 300 K so few carriers cross the gap that they aren't given."]}, "run_times": {"this_property": ["r²SCAN+SOC single point with band energies, 3 runs (24 atoms, 20 k-points): from 44 s (bands at 24 k-points) to 73 s (bands at 56 k-points) on 16 vCPUs (AMD EPYC), summing to 3.1 min.", "r²SCAN+SOC single point with band energies, 2 runs (24 atoms, 20 k-points, bands at 136 k-points): 11 to 15 min each on 16 vCPUs (Intel Xeon).", "BoltzTraP2, band interpolation and Boltzmann transport, 3 runs (24 atoms, 21 bands): from 11 s (199 irreducible k-points) to 13 s (369 irreducible k-points) on 4 vCPUs (AMD EPYC), summing to 36 s.", "BoltzTraP2, band interpolation and search for valleys (24 atoms, 21 bands, 103 irreducible k-points): 4 s on 4 vCPUs (Intel Xeon).", "Together these used 7.7 vCPU-hours."]}}